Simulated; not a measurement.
{"formula": "Pt6CuZn3", "space_group": "P2_1/m", "property": "Bader charges", "method": {"name": "r²SCAN, with Bader's analysis of the density", "program": "our DFT code", "known_error": "In our tests on over 100 crystals, our DFT code's and VASP's mean charges of an element differed by 0.01 e in the median, and by about 0.3 e at most, in perchlorates, where our DFT code's match a calculation with all the electrons."}, "notes": ["Sites are numbered by element in the order of the structure's list, and are given only where an element's atoms differ by 0.05 e or more.", "A Bader charge is not an oxidation state: in a salt it's usually smaller, and in an alloy it also counts how the atoms share the space.", "Our own script averages the atoms' charges, and gives any maximum of the density on a bond between two like atoms of a non-metal or metalloid to those atoms.", "Electrons between the atoms, as in an electride, count as an atom's unless the density has a maximum there.", "The values leave out spin–orbit coupling."], "structure": {"cell": {"a": 7.262, "b": 4.447, "c": 9.552, "beta": 111.56}, "sites": [["Pt", "2e", 0.0373, 0.25, 0.4236], ["Pt", "2e", 0.2411, 0.25, 0.0146], ["Pt", "2e", 0.3466, 0.25, 0.3267], ["Pt", "2e", 0.4298, 0.25, 0.6363], ["Pt", "2e", 0.6486, 0.25, 0.2127], ["Pt", "2e", 0.8336, 0.25, 0.8246], ["Cu", "2e", 0.5371, 0.25, 0.9257], ["Zn", "2e", 0.1311, 0.25, 0.7224], ["Zn", "2e", 0.7267, 0.25, 0.5219], ["Zn", "2e", 0.9489, 0.25, 0.1214]], "relaxed_in": "r²SCAN", "starting_structure": "a calculated one from the Alexandria database"}, "values": {"mean_charges_e": {"Pt": -0.42, "Cu": 0.38, "Zn": 0.71}, "charges_of_unlike_sites_e": {"Pt1": -0.52, "Pt2": -0.48, "Pt3": -0.24, "Pt4": -0.36, "Pt5": -0.46, "Pt6": -0.45, "Zn1": 0.68, "Zn2": 0.75, "Zn3": 0.7}, "mean_basin_volumes_Å3": {"Pt": 17.2, "Cu": 10.2, "Zn": 10.0}}, "ground_state": {"method": "r²SCAN", "program": "our DFT code", "energy_above_hull_meV_per_atom": 63, "magnetic_order": "none"}, "run_times": {"this_property": ["Our DFT code, r²SCAN single point with Bader charges (20 atoms, 320 k-points): 81 s on 16 vCPUs (Intel Xeon)."]}}